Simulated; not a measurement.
{"formula": "LaRhIrSb2", "space_group": "P4/nmm", "property": "Mössbauer parameters", "of": {"nucleus": "193Ir"}, "method": {"name": "r²SCAN", "program": "dft", "known_error": "These runs use the DFT code's usual PAW data, as the ground state did."}, "notes": ["The hyperfine field rests on the calculated magnetic order, leaves out its orbital and dipolar parts, which can be as large, and isn't given as a value. It has hardly been tested at this nucleus, and may be several times off.", "Spin–orbit coupling is left out, which can move the gradients at and beside Ir and Sb. In our tests it moved some heavy elements' by next to nothing, and Bi's in Bi₂Se₃ by over half.", "The gradients are those of the magnetic state, whose order, uneven filling of the orbitals or slight distortion can give a site a gradient or an asymmetry that the structure's symmetry forbids.", "The remaining notes are on the crystal's structure and ground state.", "The magnetic orders were compared without spin–orbit coupling, which is strong on Rh, and can change which is lowest."], "caution": "The crystal's structure or ground state is in some doubt; see the notes after the results.", "structure": {"origin_choice": 2, "cell": {"a": 4.592, "c": 10.402}, "sites": [["La", "2c", 0.25, 0.25, 0.2487], ["Rh", "2a", 0.75, 0.25, 0], ["Ir", "2c", 0.25, 0.25, 0.6201], ["Sb", "2b", 0.75, 0.25, 0.5], ["Sb", "2c", 0.25, 0.25, 0.8707]], "relaxed_in": "r²SCAN", "starting_structure": "a calculated one from the Open Quantum Materials Database"}, "values": {"sites": {"Ir": {"isomer_shift_mm_per_s": 0.0, "quadrupole_splitting_mm_per_s": -0.75, "Vzz_1e21_V_per_m2": -4.87, "asymmetry": 0, "Vzz_axis": "along c (towards a neighbouring Sb)", "contact_hyperfine_field_T": null}}}, "ground_state": {"method": "r²SCAN", "program": "dft", "energy_above_hull_meV_per_atom": 0, "magnetic_order": "antiferromagnetic", "kind_of_order_is_decided_in_this_method": false}, "notes_on_the_results": {"notes": ["The parameters are for atoms at rest. Velocities are for the γ ray of 73 keV. The splitting has the sign of eQVzz, for the ground level's tabulated quadrupole moment Q of +751 mb (Stone, IAEA, INDC(NDS)-0833, 2021).", "At Ir the calculation gives a contact hyperfine field of size 0.4 T.", "By Löwdin's projections in the DFT code, Ir's d orbitals hold 8.24 electrons, and dxy + dx²−y² − (dxz + dyz)/2 − dz² is −0.13, with z along the axis of Vzz. These counts move charge from anions to cations, so they compare only between sites with like neighbours, and to about 0.03 electron. A positive imbalance makes Vzz more positive, but uneven p orbitals, which aren't counted, often outweigh it.", "The isomer shift is against Ir metal, from the density at the nucleus by a straight line that is fitted to the measured shifts of 7 sites. So few sites make the known error itself unsure, and five of them are complex ions, which we calculated in salts of our own choice.", "The remaining notes are on the crystal's structure and ground state.", "The magnetic order is undecided, since the lowest states are too close to rank with confidence. DFT often gives a metal weak moments that the real one lacks, so this one's may not be real."]}, "run_times": {"this_property": ["r²SCAN single point with electric field gradients (20 atoms, 484 k-points, spin-polarised): 99 s on 16 vCPUs (Intel Xeon).", "r²SCAN single point with electric field gradients on a coarser k-mesh as a check (20 atoms, 256 k-points, spin-polarised): 61 s on 16 vCPUs (Intel Xeon).", "r²SCAN single point (20 atoms, 256 k-points, spin-polarised): 56 s on 16 vCPUs (AMD EPYC).", "Together these used 58 vCPU-minutes."]}}